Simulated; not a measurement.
{"formula": "ScIn3S6", "space_group": "R3", "property": "spin–orbit splittings at the band edges", "method": {"name": "r²SCAN with spin–orbit coupling", "program": "dft", "known_error": "In our tests on 11 semiconductors with no atom heavier than tellurium, r²SCAN's split-off energies were typically 5% under the measured ones (in Carrier and Wei, arXiv:cond-mat/0403409), while its gaps are usually too narrow, and its spin splittings have had only one test against measurement (Sakano et al., arXiv:1205.3005)."}, "notes": ["The bands, and so the gap, were made self-consistent with spin–orbit coupling, with no atom moved.", "Coordinates of k are in the reciprocal axes of the conventional cell.", "The remaining notes are on the crystal's structure and ground state.", "The gap in r²SCAN is typically 20 to 30% too narrow, by our tests."], "structure": {"cell": {"a": 6.57, "c": 17.694}, "sites": [["Sc", "3a", 0, 0, 0], ["In", "3a", 0, 0, 0.2049], ["In", "3a", 0, 0, 0.4971], ["In", "3a", 0, 0, 0.7025], ["S", "9b", 0.0022, 0.701, 0.0978], ["S", "9b", 0.0077, 0.3085, 0.5984]], "relaxed_in": "r²SCAN", "starting_structure": "a calculated one from the Alexandria database"}, "values": {"r²SCAN_gap_without_the_coupling_eV": 1.89, "r²SCAN_gap_with_the_coupling_eV": 1.88, "valence_top_at": "near k = (0.17, 0.14, 0.03)", "conduction_bottom_at": "zone-boundary point k = (0, 0, 1.5)", "valence_spin_splitting_meV": 22, "conduction_spin_splitting_meV": 0, "conduction_spin_splitting_coefficient_α_eV_Å": "under 0.05"}, "ground_state": {"method": "r²SCAN", "program": "dft", "energy_above_hull_meV_per_atom": 38, "magnetic_order": "none"}, "notes_on_the_results": {"notes": ["Without the coupling, neither edge is a threefold level that lies clear of the other bands, so no split-off energy is given.", "Spins at the valence edge: the band's two branches lie 22 meV apart. The edge is a valley away from the k-points at which time reversal makes them meet, so it has no linear coefficient.", "Spins at the conduction edge: the band's two branches lie within 1 meV of each other. Near the zone-boundary point k = (0, 0, 1.5) they have no splitting that is linear in k, or one with a coefficient under 0.05 eV Å."]}, "run_times": {"this_property": ["r²SCAN+SOC single point with band energies (10 atoms, 50 k-points, with a search for the band edges over many further k-points): 22 s on 16 vCPUs (AMD EPYC)."]}}